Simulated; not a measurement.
{"formula": "Zn4TeSe3", "space_group": "P-43m", "property": "electronic permittivity and Born charges", "method": {"name": "HSE06 perturbation theory, with the ions held, on the structure from r²SCAN+rVV10", "program": "dft", "known_error": "In our tests of HSE06 on 19 crystals without moments, the electronic permittivity was typically 2% from the measured one, and at worst 35% too low."}, "notes": ["The indices and the reflectance, at normal incidence, hold well below the gap and above the vibrations, and the polarisability is by Clausius and Mossotti's relation.", "Tensors have x along a and y in the plane of a and b, and a Born tensor is that of the atom at its site's listed position, with a row for each direction of the field.", "The structure's stability wasn't tested in HSE06.", "The values leave out spin–orbit coupling.", "The remaining notes are on the crystal's structure and ground state.", "The gap in r²SCAN+rVV10 is typically 20 to 30% too narrow, by our tests.", "With spin–orbit coupling a gap in r²SCAN+rVV10 is usually too narrow, so it needn't be nearer the real one than the gap without."], "values": {"electronic_permittivity": 6.39, "refractive_index": 2.53, "principal_refractive_indices": [2.528, 2.528, 2.528], "birefringence": 0.0, "reflectance_below_the_gap": 0.188, "electronic_polarisability_Å3_per_formula_unit": 29.2, "electronic_permittivity_tensor": [[6.39, 0, 0], [0, 6.39, 0], [0, 0, 6.39]], "born_charges_e": [{"site": "Zn", "mean": 2.06, "tensor": [[2.06, -0.03, -0.03], [-0.03, 2.06, -0.03], [-0.03, -0.03, 2.06]]}, {"site": "Te", "mean": -1.75}, {"site": "Se", "mean": -2.16, "tensor": [[-2.29, 0, 0], [0, -2.1, 0], [0, 0, -2.1]]}]}, "structure": {"cell": {"a": 5.754}, "sites": [["Zn", "4e", 0.2591, 0.2591, 0.2591], ["Te", "1a", 0, 0, 0], ["Se", "3c", 0, 0.5, 0.5]], "relaxed_in": "r²SCAN+rVV10", "starting_structure": "an ordered model of a disordered alloy, made by putting other elements into a structure from the Materials Project or the Crystallography Open Database and relaxing it with the learned potential PET-OMat"}, "ground_state": {"method": "r²SCAN+rVV10", "program": "dft", "energy_above_hull_meV_per_atom": 20, "magnetic_order": "none"}, "run_times": {"this_property": ["HSE06 single point (8 atoms, 3×3×3 k-mesh): 10 s on 16 vCPUs (AMD EPYC).", "HSE06 DFPT permittivity and Born charges with their ground state (8 atoms, 3×3×3 k-mesh, 6×6×6 k-mesh for the field's response in a reduced basis, 2×2×2 k-mesh for the exact exchange in that response): 5.5 min on 16 vCPUs (AMD EPYC).", "Together these used 90 vCPU-minutes."]}}